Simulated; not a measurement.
{"subject": "A step of wet etching: the Si–N bond of Si(NHSiH₃)₃–NH₂, attacked in water by water, helped by H₃PO₄, with 3 further water molecules", "context": "The cluster is a free molecule that stands for one site of silicon nitride, with no lattice to hold it. The etchant is met in hot phosphoric acid. Clusters and etchants are crossed systematically, so this needn't be a workable etch, and one step's rate isn't a film's etch rate.", "cluster_smiles": "[SiH3]N[Si:1](N[SiH3])(N[SiH3])[NH2:2]", "etchant_smiles": "[OH2:3].OP(O)(O)=O", "numbered_atoms": "1 is the centre, 2 leaves it, and 3 or an atom like it attacks. Protons on N, O, S and halogens are free to move, so the names are of the starting forms.", "total_charge": 0, "method": {"search": "A learned potential (OrbMol-v2), with a correction for the solvent that we fitted to DFT, searched at random for the complexes, intermediates and saddles, with protons passing directly or by way of the other molecules. It kept only paths on which the named etchant breaks the named bond, though a water may bind the centre too, and which leave the cluster's other bonds whole. So an attack by another of the molecules, on another bond or on a capping group may be faster. Most of that search ran on a quicker network that we taught to copy the potential, which then refined the lowest. All structures are closed shells, so no path by way of radicals, or of the solid's own electrons and holes, was searched.", "structures_and_vibrations": "B3LYP-D4 in PySCF, in a C-PCM continuum of water with SMD's radii (but at least 2 Å for metals), then converged the lowest candidates, followed each saddle downhill to both its ends by relaxations in short steps, and gave the vibrations, by differences of its forces. Its basis is def2-SVP on H to F, and def2-TZVP on heavier atoms without the main groups' f functions, with diffuse functions on N, chalcogens and halogens. Every structure, vibration and energy here is from DFT or beyond. ", "energies": "Final energies are single points by PySCF, in the def2-TZVPD basis with density fitting, in SMD's continuum of water at 25 °C, with SMD18's radii for Br and I and at least 2 Å for each metal. Elements past Kr have def2's scalar-relativistic core potentials, and there is no other relativity, no spin–orbit coupling and no counterpoise correction. The second continuum is C-PCM, with 1.2 times the van der Waals radii (1.32 Å for H, and at least 2.4 Å for metals) and no surface tensions. The values in a vacuum are on the same structures. There most ions with two or more negative charges don't bind their last electrons, which only the basis holds in. CCSD(T) is a composite estimate of its basis limit in a vacuum, with ωB97M-V's solvation energy added: Hartree–Fock in quadruple zeta, MP2's correlation extrapolated from triple and quadruple zeta (both by PySCF), and Psi4's DLPNO-CCSD(T) less its local MP2 in triple zeta, with its normal cut-offs, but for a tight one on pairs and looser ones on triples. The bases are jun-cc-pV(n+d)Z for H, B to F and Al to Cl, cc-pwCVnZ for the d block, and aug-cc-pwCVnZ less its highest diffuse shell for the heavier p block, with core potentials from Cu on. The d block's outer cores and the heavier p block's d shells are correlated, and other cores are frozen. On 14 small reactions of ours, the local approximation was 0.014 eV (0.6% of their mean size) from canonical CCSD(T) on average, and at most 0.04 eV (3%), and bound every complex a little too weakly.", "charges_and_bond_orders": "Charges, Wiberg's bond orders (both in intrinsic atomic orbitals) and frontier levels are ωB97M-V's in SMD. Atoms are numbered by their lines in that point's own structure, and angles are in degrees.", "free_energies": "A free energy adds to each method's energy the zero-point and thermal terms of a rigid rotor and harmonic oscillator, with Grimme's free-rotor entropy for soft modes, at 1 mol/L. Each state is the lowest arrangement that was found for it, with no symmetry number or entropy of conformers, so values are for one bond. Changes of conformer and of hydrogen bonds, the moves of protons away from an intermediate's centre or within the reactants' and products' complexes, and a metal's uptake of water are all taken to be fast.", "barriers_and_rates": "The barrier is the largest rise in free energy along the path, from the separate reactants, their complex, or any intermediate that is reached before that rise's top. B3LYP-D4, with estimated thermal terms, judges which minima off the path are so reached. But where such a minimum seemed deep enough to raise the barrier, and its way in lay within about 30 kJ/mol of that top, ωB97M-V at 25 °C settles it for all methods. Every method's barrier is along the path that is lowest by ωB97M-V, which needn't be its own lowest. Rates are Eyring's, with no tunnelling or recrossing. The continuum is that of pure water at 25 °C at every temperature, which is a rough stand-in for a hot or concentrated bath, and its own entropy is counted in the energy. Bringing molecules together costs a gas's entropy here, so a barrier from the separate reactants probably grows too fast with temperature, by roughly 15 kJ/mol in 100 K, and these rates give no reliable activation energy. One sort of minimum off the path doesn't count towards the barrier: one with another of the molecules on its centre, if breaking the named bond from there was found to be clearly easier than returning to the path."}, "known_errors": "These calculations missed their check against measurements, in every method. On 31 measured rates of molecules in water, ωB97M-V's barriers are 13 kJ/mol (17%) off on average, which is over a hundredfold in rate. It orders 49 of 53 clearly different pairs of molecules' rates rightly, but its differences are about as far off as the measured ones are large. Against 19 etch rates of Si, Ge and their compounds, each taken as one site's barrier, it's 27 kJ/mol (30%) off, and orders only 16 of 21 clear pairs rightly, so it doesn't predict selectivities. Its 22 activation energies are 30 kJ/mol (51%) too low on average. No molecule tested an oxidation, fluoride's attack on Si, or any bond of Si or Ge but Si–O, and nothing tested HfO₂, ZrO₂, a low-k film or any III–V compound but AlN. For Si–N bonds, ωB97M-V's barriers are 38 kJ/mol (40%) too low on average against six etch rates of silicon nitride, and they wrongly make it faster than silica in dilute HF. Water's own path also runs in such a bath, so a barrier above water's doesn't mean that this etchant slows the step. In our own tests, three new searches in place of the one, with an earlier and less thorough way of following them up, moved 102 barriers by 4 kJ/mol (6%) on average, 13 of them by over 10, and by at most 26. Converging and vibrating the structures again in a triple-zeta basis on every atom moved 21 smaller cases' barriers by 1.2 kJ/mol (1.4%) on average, and by at most 4. The forces leave out the grid's response. Adding it, on a finer grid, moved 34 structures' free energies by 0.3 kJ/mol on average (0.4% of a typical barrier), and by at most 3.", "separate_reactants": {"about": "The zero of every level is the cluster alone at 1 mol/L, and the etchant together with its waters at 1 mol/L, each in the continuum.", "cluster": {"centre": "Si2", "centre's_charge": 1.76, "centre's_neighbours": [{"atoms": "Si2–N1", "group": "NH₂, which leaves", "length_ang": 1.716, "bond_order": 0.82, "charge": -1.05, "hydrogen_bonds_accepted": 0}, {"atoms": "Si2–N3", "group": "NH(Si)", "length_ang": 1.729, "bond_order": 0.73, "charge": -1.2, "hydrogen_bonds_accepted": 0, "angle_from_the_leaving_atom": 116}, {"atoms": "Si2–N5", "group": "NH(Si)", "length_ang": 1.72, "bond_order": 0.76, "charge": -1.19, "hydrogen_bonds_accepted": 0, "angle_from_the_leaving_atom": 109}, {"atoms": "Si2–N7", "group": "NH(Si)", "length_ang": 1.724, "bond_order": 0.75, "charge": -1.2, "hydrogen_bonds_accepted": 0, "angle_from_the_leaving_atom": 110}], "highest_filled_eV": -9.426, "lowest_empty_eV": 0.859}, "etchant_with_its_waters": {"molecules": "H₃PO₄ + 4 H₂O", "highest_filled_eV": -11.133}}, "mechanism": "associative: the centre takes a new group, and the bond breaks afterwards", "lowest_path_found": [{"point": "the reactants' complex", "molecules": "Si₄H₁₅N₄⁺ + H₂PO₄⁻ + 4 H₂O", "free_energy_at_25_C_kJ_per_mol": {"ωB97M-V": -4.9, "PBE0-D3(BJ)": -12.6, "r²SCAN-D4": -11.8, "LC-ωPBE-D3(BJ)": -8.1, "ωB97M-V in C-PCM": -0.7}, "energy_without_thermal_terms_by_ωB97M-V_kJ_per_mol": -79.5, "centre": "Si3", "centre's_charge": 1.78, "centre's_neighbours": [{"atoms": "Si3–N8", "group": "NH₃, which leaves", "length_ang": 1.825, "bond_order": 0.57, "charge": -0.8, "hydrogen_bonds_accepted": 0}, {"atoms": "Si3–N2", "group": "NH(Si)", "length_ang": 1.7, "bond_order": 0.81, "charge": -1.19, "hydrogen_bonds_accepted": 0, "angle_from_the_leaving_atom": 107}, {"atoms": "Si3–N4", "group": "NH(Si)", "length_ang": 1.691, "bond_order": 0.82, "charge": -1.2, "hydrogen_bonds_accepted": 0, "angle_from_the_leaving_atom": 106}, {"atoms": "Si3–N6", "group": "NH(Si)", "length_ang": 1.7, "bond_order": 0.82, "charge": -1.19, "hydrogen_bonds_accepted": 0, "angle_from_the_leaving_atom": 107}]}, {"point": "saddle 1", "what": "Between the two ends of its descents, Si3–O10 forms.", "unstable_mode_per_cm": "41i", "that_mode_mostly_changes": ["Si3–O10"], "free_energy_at_25_C_kJ_per_mol": {"ωB97M-V": 27.2, "PBE0-D3(BJ)": 27.9, "r²SCAN-D4": 26.3, "LC-ωPBE-D3(BJ)": 26.4, "ωB97M-V in C-PCM": 38.5}, "energy_without_thermal_terms_by_ωB97M-V_kJ_per_mol": -54.9, "centre": "Si3", "centre's_charge": 1.75, "centre's_neighbours": [{"atoms": "Si3–N8", "group": "NH₃, which leaves", "length_ang": 1.884, "bond_order": 0.52, "charge": -0.76, "hydrogen_bonds_accepted": 0}, {"atoms": "Si3–N2", "group": "NH(Si)", "length_ang": 1.694, "bond_order": 0.83, "charge": -1.18, "hydrogen_bonds_accepted": 0, "angle_from_the_leaving_atom": 100}, {"atoms": "Si3–N4", "group": "NH(Si)", "length_ang": 1.699, "bond_order": 0.83, "charge": -1.18, "hydrogen_bonds_accepted": 0, "angle_from_the_leaving_atom": 100}, {"atoms": "Si3–N6", "group": "NH(Si)", "length_ang": 1.711, "bond_order": 0.8, "charge": -1.17, "hydrogen_bonds_accepted": 1, "angle_from_the_leaving_atom": 100}, {"atoms": "Si3–O10", "group": "O(P)", "length_ang": 2.756, "bond_order": 0.07, "charge": -1.04, "hydrogen_bonds_accepted": 0, "angle_from_the_leaving_atom": 178}]}, {"point": "intermediate 1", "what": "an adduct", "molecules": "Si₄H₁₇PN₄O₄ + 4 H₂O", "free_energy_at_25_C_kJ_per_mol": {"ωB97M-V": -18.3, "PBE0-D3(BJ)": -20.4, "r²SCAN-D4": -21.1, "LC-ωPBE-D3(BJ)": -25.9, "ωB97M-V in C-PCM": -5.3}, "energy_without_thermal_terms_by_ωB97M-V_kJ_per_mol": -98.2, "centre": "Si3", "centre's_charge": 1.7, "centre's_neighbours": [{"atoms": "Si3–N8", "group": "NH₃, which leaves", "length_ang": 2.034, "bond_order": 0.4, "charge": -0.76, "hydrogen_bonds_accepted": 0}, {"atoms": "Si3–N2", "group": "NH(Si)", "length_ang": 1.734, "bond_order": 0.78, "charge": -1.17, "hydrogen_bonds_accepted": 0, "angle_from_the_leaving_atom": 88}, {"atoms": "Si3–N4", "group": "NH(Si)", "length_ang": 1.732, "bond_order": 0.77, "charge": -1.17, "hydrogen_bonds_accepted": 0, "angle_from_the_leaving_atom": 89}, {"atoms": "Si3–N6", "group": "NH(Si)", "length_ang": 1.765, "bond_order": 0.7, "charge": -1.16, "hydrogen_bonds_accepted": 1, "angle_from_the_leaving_atom": 88}, {"atoms": "Si3–O10", "group": "O(P)", "length_ang": 1.82, "bond_order": 0.46, "charge": -0.96, "hydrogen_bonds_accepted": 0, "angle_from_the_leaving_atom": 177}]}, {"point": "saddle 2", "what": "Between the two ends of its descents, H33 moves from O14 to O9 and H39 moves from O9 to N2.", "unstable_mode_per_cm": "907i", "that_mode_mostly_changes": ["N2–H39", "O9–H39"], "free_energy_at_25_C_kJ_per_mol": {"PBE0-D3(BJ)": -0.4, "r²SCAN-D4": -2.8, "LC-ωPBE-D3(BJ)": -2.9, "ωB97M-V in C-PCM": 31.2}, "energy_without_thermal_terms_by_ωB97M-V_kJ_per_mol": -73.1, "centre": "Si3", "centre's_charge": 1.7, "centre's_neighbours": [{"atoms": "Si3–N8", "group": "NH₃, which leaves", "length_ang": 2.032, "bond_order": 0.41, "charge": -0.76, "hydrogen_bonds_accepted": 0}, {"atoms": "Si3–N2", "group": "NH(Si)", "length_ang": 1.811, "bond_order": 0.64, "charge": -1.06, "hydrogen_bonds_accepted": 1, "angle_from_the_leaving_atom": 87}, {"atoms": "Si3–N4", "group": "NH(Si)", "length_ang": 1.72, "bond_order": 0.81, "charge": -1.16, "hydrogen_bonds_accepted": 0, "angle_from_the_leaving_atom": 89}, {"atoms": "Si3–N6", "group": "NH(Si)", "length_ang": 1.758, "bond_order": 0.72, "charge": -1.16, "hydrogen_bonds_accepted": 1, "angle_from_the_leaving_atom": 88}, {"atoms": "Si3–O10", "group": "O(P)", "length_ang": 1.772, "bond_order": 0.52, "charge": -0.98, "hydrogen_bonds_accepted": 0, "angle_from_the_leaving_atom": 175}], "other_changing_bonds": [{"atoms": "N2–H39", "length_ang": 1.341, "bond_order": 0.38}, {"atoms": "O9–H33", "length_ang": 1.023, "bond_order": 0.66}, {"atoms": "O9–H39", "length_ang": 1.187, "bond_order": 0.45}, {"atoms": "O14–H33", "length_ang": 1.558, "bond_order": 0.17}]}, {"point": "intermediate 2", "what": "an adduct", "molecules": "Si₄H₁₇PN₄O₄ + 4 H₂O", "free_energy_at_25_C_kJ_per_mol": {"ωB97M-V": -27.5, "PBE0-D3(BJ)": -30.0, "r²SCAN-D4": -29.4, "LC-ωPBE-D3(BJ)": -38.6, "ωB97M-V in C-PCM": -6.7}, "energy_without_thermal_terms_by_ωB97M-V_kJ_per_mol": -115.2, "centre": "Si3", "centre's_charge": 1.72, "centre's_neighbours": [{"atoms": "Si3–N8", "group": "NH₃, which leaves", "length_ang": 2.039, "bond_order": 0.41, "charge": -0.76, "hydrogen_bonds_accepted": 0}, {"atoms": "Si3–N2", "group": "NH(Si)", "length_ang": 1.718, "bond_order": 0.82, "charge": -1.16, "hydrogen_bonds_accepted": 0, "angle_from_the_leaving_atom": 88}, {"atoms": "Si3–N4", "group": "NH(Si)", "length_ang": 1.72, "bond_order": 0.8, "charge": -1.17, "hydrogen_bonds_accepted": 0, "angle_from_the_leaving_atom": 88}, {"atoms": "Si3–N6", "group": "NH₂(Si)", "length_ang": 1.864, "bond_order": 0.54, "charge": -0.96, "hydrogen_bonds_accepted": 0, "angle_from_the_leaving_atom": 85}, {"atoms": "Si3–O10", "group": "O(P)", "length_ang": 1.754, "bond_order": 0.54, "charge": -0.98, "hydrogen_bonds_accepted": 0, "angle_from_the_leaving_atom": 178}]}, {"point": "saddle 3", "what": "Between the two ends of its descents, Si3–O16 forms.", "unstable_mode_per_cm": "66i", "that_mode_mostly_changes": ["Si3–O16"], "free_energy_at_25_C_kJ_per_mol": {"ωB97M-V": 17.5, "PBE0-D3(BJ)": 20.0, "r²SCAN-D4": 19.1, "LC-ωPBE-D3(BJ)": 10.4, "ωB97M-V in C-PCM": 28.2}, "energy_without_thermal_terms_by_ωB97M-V_kJ_per_mol": -65.4, "centre": "Si3", "centre's_charge": 1.73, "centre's_neighbours": [{"atoms": "Si3–N8", "group": "NH₃, which leaves", "length_ang": 1.982, "bond_order": 0.45, "charge": -0.75, "hydrogen_bonds_accepted": 0}, {"atoms": "Si3–N2", "group": "NH₂(Si)", "length_ang": 1.953, "bond_order": 0.47, "charge": -0.92, "hydrogen_bonds_accepted": 0, "angle_from_the_leaving_atom": 161}, {"atoms": "Si3–N4", "group": "NH(Si)", "length_ang": 1.744, "bond_order": 0.77, "charge": -1.17, "hydrogen_bonds_accepted": 0, "angle_from_the_leaving_atom": 89}, {"atoms": "Si3–N6", "group": "NH(Si)", "length_ang": 1.729, "bond_order": 0.73, "charge": -1.19, "hydrogen_bonds_accepted": 0, "angle_from_the_leaving_atom": 99}, {"atoms": "Si3–O10", "group": "O(P)", "length_ang": 1.706, "bond_order": 0.62, "charge": -0.97, "hydrogen_bonds_accepted": 0, "angle_from_the_leaving_atom": 82}, {"atoms": "Si3–O16", "group": "OH₂", "length_ang": 3.001, "bond_order": 0.05, "charge": -0.81, "hydrogen_bonds_accepted": 0, "angle_from_the_leaving_atom": 89}]}, {"point": "intermediate 3", "what": "an adduct", "molecules": "Si₄H₁₉PN₄O₅ + 3 H₂O", "free_energy_at_25_C_kJ_per_mol": {"ωB97M-V": -0.3, "PBE0-D3(BJ)": -2.5, "r²SCAN-D4": -4.8, "LC-ωPBE-D3(BJ)": -12.7, "ωB97M-V in C-PCM": 12.3}, "energy_without_thermal_terms_by_ωB97M-V_kJ_per_mol": -96.7, "centre": "Si3", "centre's_charge": 1.69, "centre's_neighbours": [{"atoms": "Si3–N8", "group": "NH₃, which leaves", "length_ang": 1.973, "bond_order": 0.44, "charge": -0.74, "hydrogen_bonds_accepted": 0}, {"atoms": "Si3–N2", "group": "NH₂(Si)", "length_ang": 1.971, "bond_order": 0.45, "charge": -0.92, "hydrogen_bonds_accepted": 0, "angle_from_the_leaving_atom": 170}, {"atoms": "Si3–N4", "group": "NH(Si)", "length_ang": 1.788, "bond_order": 0.67, "charge": -1.18, "hydrogen_bonds_accepted": 0, "angle_from_the_leaving_atom": 92}, {"atoms": "Si3–N6", "group": "NH(Si)", "length_ang": 1.786, "bond_order": 0.66, "charge": -1.17, "hydrogen_bonds_accepted": 0, "angle_from_the_leaving_atom": 94}, {"atoms": "Si3–O10", "group": "O(P)", "length_ang": 1.793, "bond_order": 0.51, "charge": -0.98, "hydrogen_bonds_accepted": 0, "angle_from_the_leaving_atom": 86}, {"atoms": "Si3–O16", "group": "OH₂", "length_ang": 1.902, "bond_order": 0.42, "charge": -0.7, "hydrogen_bonds_accepted": 0, "angle_from_the_leaving_atom": 85}]}, {"point": "saddle 4", "what": "Between the two ends of its descents, H40 moves from O16 to O17 and H42 moves from O17 to O13.", "unstable_mode_per_cm": "583i", "that_mode_mostly_changes": ["O13–H42", "O17–H42"], "free_energy_at_25_C_kJ_per_mol": {"ωB97M-V": 5.6, "PBE0-D3(BJ)": 0.4, "r²SCAN-D4": -5.8, "LC-ωPBE-D3(BJ)": -7.7, "ωB97M-V in C-PCM": 13.2}, "energy_without_thermal_terms_by_ωB97M-V_kJ_per_mol": -77.8, "centre": "Si3", "centre's_charge": 1.69, "centre's_neighbours": [{"atoms": "Si3–N8", "group": "NH₃, which leaves", "length_ang": 1.978, "bond_order": 0.43, "charge": -0.74, "hydrogen_bonds_accepted": 0}, {"atoms": "Si3–N2", "group": "NH₂(Si)", "length_ang": 1.992, "bond_order": 0.43, "charge": -0.92, "hydrogen_bonds_accepted": 0, "angle_from_the_leaving_atom": 172}, {"atoms": "Si3–N4", "group": "NH(Si)", "length_ang": 1.793, "bond_order": 0.65, "charge": -1.18, "hydrogen_bonds_accepted": 0, "angle_from_the_leaving_atom": 93}, {"atoms": "Si3–N6", "group": "NH(Si)", "length_ang": 1.804, "bond_order": 0.64, "charge": -1.17, "hydrogen_bonds_accepted": 0, "angle_from_the_leaving_atom": 92}, {"atoms": "Si3–O10", "group": "O(P)", "length_ang": 1.858, "bond_order": 0.45, "charge": -0.97, "hydrogen_bonds_accepted": 0, "angle_from_the_leaving_atom": 85}, {"atoms": "Si3–O16", "group": "OH", "length_ang": 1.778, "bond_order": 0.54, "charge": -0.84, "hydrogen_bonds_accepted": 1, "angle_from_the_leaving_atom": 86}], "other_changing_bonds": [{"atoms": "O13–H42", "length_ang": 1.253, "bond_order": 0.38}, {"atoms": "O16–H40", "length_ang": 1.417, "bond_order": 0.25}, {"atoms": "O17–H40", "length_ang": 1.066, "bond_order": 0.59}, {"atoms": "O17–H42", "length_ang": 1.162, "bond_order": 0.46}]}, {"point": "intermediate 4", "what": "an adduct", "molecules": "Si₄H₁₉PN₄O₅ + 3 H₂O", "free_energy_at_25_C_kJ_per_mol": {"ωB97M-V": -2.7, "PBE0-D3(BJ)": -0.4, "r²SCAN-D4": -4.3, "LC-ωPBE-D3(BJ)": -10.6, "ωB97M-V in C-PCM": 1.3}, "energy_without_thermal_terms_by_ωB97M-V_kJ_per_mol": -92.3, "centre": "Si3", "centre's_charge": 1.69, "centre's_neighbours": [{"atoms": "Si3–N8", "group": "NH₃, which leaves", "length_ang": 1.992, "bond_order": 0.43, "charge": -0.74, "hydrogen_bonds_accepted": 0}, {"atoms": "Si3–N2", "group": "NH₂(Si)", "length_ang": 1.996, "bond_order": 0.42, "charge": -0.92, "hydrogen_bonds_accepted": 0, "angle_from_the_leaving_atom": 172}, {"atoms": "Si3–N4", "group": "NH(Si)", "length_ang": 1.787, "bond_order": 0.66, "charge": -1.18, "hydrogen_bonds_accepted": 0, "angle_from_the_leaving_atom": 93}, {"atoms": "Si3–N6", "group": "NH(Si)", "length_ang": 1.804, "bond_order": 0.64, "charge": -1.17, "hydrogen_bonds_accepted": 0, "angle_from_the_leaving_atom": 92}, {"atoms": "Si3–O10", "group": "O(P)", "length_ang": 1.885, "bond_order": 0.42, "charge": -0.96, "hydrogen_bonds_accepted": 0, "angle_from_the_leaving_atom": 85}, {"atoms": "Si3–O16", "group": "OH", "length_ang": 1.747, "bond_order": 0.58, "charge": -0.87, "hydrogen_bonds_accepted": 1, "angle_from_the_leaving_atom": 89}]}, {"point": "saddle 5", "what": "Between the two ends of its descents, Si3–O10 breaks.", "unstable_mode_per_cm": "40i", "that_mode_mostly_changes": ["Si3–O10"], "free_energy_at_25_C_kJ_per_mol": {"ωB97M-V": 26.5, "PBE0-D3(BJ)": 27.6, "r²SCAN-D4": 23.5, "LC-ωPBE-D3(BJ)": 21.1, "ωB97M-V in C-PCM": 34.3}, "energy_without_thermal_terms_by_ωB97M-V_kJ_per_mol": -58.7, "centre": "Si3", "centre's_charge": 1.72, "centre's_neighbours": [{"atoms": "Si3–N8", "group": "NH₃, which leaves", "length_ang": 1.979, "bond_order": 0.44, "charge": -0.74, "hydrogen_bonds_accepted": 0}, {"atoms": "Si3–N2", "group": "NH₂(Si)", "length_ang": 1.977, "bond_order": 0.44, "charge": -0.93, "hydrogen_bonds_accepted": 0, "angle_from_the_leaving_atom": 160}, {"atoms": "Si3–N4", "group": "NH(Si)", "length_ang": 1.733, "bond_order": 0.74, "charge": -1.19, "hydrogen_bonds_accepted": 0, "angle_from_the_leaving_atom": 100}, {"atoms": "Si3–N6", "group": "NH(Si)", "length_ang": 1.77, "bond_order": 0.69, "charge": -1.18, "hydrogen_bonds_accepted": 0, "angle_from_the_leaving_atom": 90}, {"atoms": "Si3–O10", "group": "O(P)", "length_ang": 2.66, "bond_order": 0.11, "charge": -1.07, "hydrogen_bonds_accepted": 0, "angle_from_the_leaving_atom": 77}, {"atoms": "Si3–O16", "group": "OH", "length_ang": 1.69, "bond_order": 0.68, "charge": -0.87, "hydrogen_bonds_accepted": 1, "angle_from_the_leaving_atom": 88}]}, {"point": "intermediate 5", "what": "an adduct", "molecules": "Si₄H₁₇N₄O⁺ + H₂PO₄⁻ + 3 H₂O", "free_energy_at_25_C_kJ_per_mol": {"ωB97M-V": -14.9, "PBE0-D3(BJ)": -17.9, "r²SCAN-D4": -21.0, "LC-ωPBE-D3(BJ)": -22.9, "ωB97M-V in C-PCM": -1.9}, "energy_without_thermal_terms_by_ωB97M-V_kJ_per_mol": -99.9, "centre": "Si3", "centre's_charge": 1.73, "centre's_neighbours": [{"atoms": "Si3–N8", "group": "NH₃, which leaves", "length_ang": 1.996, "bond_order": 0.42, "charge": -0.76, "hydrogen_bonds_accepted": 0}, {"atoms": "Si3–N2", "group": "NH₂(Si)", "length_ang": 2.007, "bond_order": 0.43, "charge": -0.94, "hydrogen_bonds_accepted": 0, "angle_from_the_leaving_atom": 177}, {"atoms": "Si3–N4", "group": "NH(Si)", "length_ang": 1.725, "bond_order": 0.8, "charge": -1.17, "hydrogen_bonds_accepted": 0, "angle_from_the_leaving_atom": 92}, {"atoms": "Si3–N6", "group": "NH(Si)", "length_ang": 1.737, "bond_order": 0.73, "charge": -1.19, "hydrogen_bonds_accepted": 0, "angle_from_the_leaving_atom": 91}, {"atoms": "Si3–O16", "group": "OH", "length_ang": 1.666, "bond_order": 0.72, "charge": -0.89, "hydrogen_bonds_accepted": 1, "angle_from_the_leaving_atom": 86}]}, {"point": "saddle 6", "what": "Between the two ends of its descents, Si3–N8 breaks.", "unstable_mode_per_cm": "110i", "that_mode_mostly_changes": ["Si3–N8"], "free_energy_at_25_C_kJ_per_mol": {"ωB97M-V": -1.9, "PBE0-D3(BJ)": 1.6, "r²SCAN-D4": -4.2, "LC-ωPBE-D3(BJ)": -2.2, "ωB97M-V in C-PCM": 3.8}, "energy_without_thermal_terms_by_ωB97M-V_kJ_per_mol": -75.8, "centre": "Si3", "centre's_charge": 1.76, "centre's_neighbours": [{"atoms": "Si3–N8", "group": "NH₃, which leaves", "length_ang": 2.629, "bond_order": 0.14, "charge": -0.82, "hydrogen_bonds_accepted": 0}, {"atoms": "Si3–N2", "group": "NH(Si)", "length_ang": 1.699, "bond_order": 0.83, "charge": -1.18, "hydrogen_bonds_accepted": 0, "angle_from_the_leaving_atom": 84}, {"atoms": "Si3–N4", "group": "NH(Si)", "length_ang": 1.712, "bond_order": 0.77, "charge": -1.19, "hydrogen_bonds_accepted": 0, "angle_from_the_leaving_atom": 81}, {"atoms": "Si3–N6", "group": "NH₂(Si)", "length_ang": 1.886, "bond_order": 0.52, "charge": -0.95, "hydrogen_bonds_accepted": 0, "angle_from_the_leaving_atom": 177}, {"atoms": "Si3–O16", "group": "OH", "length_ang": 1.634, "bond_order": 0.79, "charge": -0.91, "hydrogen_bonds_accepted": 0, "angle_from_the_leaving_atom": 78}]}, {"point": "the products' complex", "molecules": "Si₄H₁₃N₃O + H₂PO₄⁻ + NH₄⁺ + 3 H₂O", "free_energy_at_25_C_kJ_per_mol": {"ωB97M-V": -63.7, "PBE0-D3(BJ)": -70.7, "r²SCAN-D4": -72.6, "LC-ωPBE-D3(BJ)": -68.2, "ωB97M-V in C-PCM": -55.8}, "energy_without_thermal_terms_by_ωB97M-V_kJ_per_mol": -136.0, "centre": "Si3", "centre's_charge": 1.78, "centre's_neighbours": [{"atoms": "Si3–N8", "group": "NH₄, which leaves", "length_ang": 4.138, "bond_order": 0, "charge": -0.61, "hydrogen_bonds_accepted": 0}, {"atoms": "Si3–N2", "group": "NH(Si)", "length_ang": 1.715, "bond_order": 0.77, "charge": -1.19, "hydrogen_bonds_accepted": 0}, {"atoms": "Si3–N4", "group": "NH(Si)", "length_ang": 1.714, "bond_order": 0.79, "charge": -1.19, "hydrogen_bonds_accepted": 0}, {"atoms": "Si3–N6", "group": "NH(Si)", "length_ang": 1.735, "bond_order": 0.74, "charge": -1.18, "hydrogen_bonds_accepted": 1}, {"atoms": "Si3–O17", "group": "OH", "length_ang": 1.653, "bond_order": 0.73, "charge": -0.9, "hydrogen_bonds_accepted": 1}]}], "another_path": {"mechanism": "associative: the centre takes a new group, and the bond breaks afterwards", "points": ["the reactants' complex", {"point": "saddle 7", "what": "Between the two ends of its descents, Si3–O15 forms.", "unstable_mode_per_cm": "57i", "that_mode_mostly_changes": ["Si3–O15"], "free_energy_at_25_C_kJ_per_mol": {"ωB97M-V": 28.3, "PBE0-D3(BJ)": 32.7, "r²SCAN-D4": 28.8, "LC-ωPBE-D3(BJ)": 28.1, "ωB97M-V in C-PCM": 39.8}, "energy_without_thermal_terms_by_ωB97M-V_kJ_per_mol": -52.1, "centre": "Si3", "centre's_charge": 1.74, "centre's_neighbours": [{"atoms": "Si3–N8", "group": "NH₃, which leaves", "length_ang": 1.898, "bond_order": 0.52, "charge": -0.76, "hydrogen_bonds_accepted": 0}, {"atoms": "Si3–N2", "group": "NH(Si)", "length_ang": 1.712, "bond_order": 0.78, "charge": -1.19, "hydrogen_bonds_accepted": 1, "angle_from_the_leaving_atom": 101}, {"atoms": "Si3–N4", "group": "NH(Si)", "length_ang": 1.708, "bond_order": 0.82, "charge": -1.18, "hydrogen_bonds_accepted": 0, "angle_from_the_leaving_atom": 97}, {"atoms": "Si3–N6", "group": "NH(Si)", "length_ang": 1.706, "bond_order": 0.83, "charge": -1.17, "hydrogen_bonds_accepted": 0, "angle_from_the_leaving_atom": 97}, {"atoms": "Si3–O15", "group": "OH₂", "length_ang": 2.471, "bond_order": 0.13, "charge": -0.73, "hydrogen_bonds_accepted": 0, "angle_from_the_leaving_atom": 176}]}, {"point": "intermediate 6", "what": "an adduct", "molecules": "Si₄H₁₇N₄O⁺ + H₂PO₄⁻ + 3 H₂O", "free_energy_at_25_C_kJ_per_mol": {"ωB97M-V": 18.6, "PBE0-D3(BJ)": 10.7, "r²SCAN-D4": 10.7, "LC-ωPBE-D3(BJ)": 6.8, "ωB97M-V in C-PCM": 31.0}, "energy_without_thermal_terms_by_ωB97M-V_kJ_per_mol": -67.4, "centre": "Si3", "centre's_charge": 1.7, "centre's_neighbours": [{"atoms": "Si3–N8", "group": "NH₃, which leaves", "length_ang": 1.992, "bond_order": 0.44, "charge": -0.76, "hydrogen_bonds_accepted": 0}, {"atoms": "Si3–N2", "group": "NH(Si)", "length_ang": 1.757, "bond_order": 0.75, "charge": -1.15, "hydrogen_bonds_accepted": 1, "angle_from_the_leaving_atom": 90}, {"atoms": "Si3–N4", "group": "NH(Si)", "length_ang": 1.759, "bond_order": 0.73, "charge": -1.15, "hydrogen_bonds_accepted": 1, "angle_from_the_leaving_atom": 90}, {"atoms": "Si3–N6", "group": "NH(Si)", "length_ang": 1.729, "bond_order": 0.77, "charge": -1.18, "hydrogen_bonds_accepted": 0, "angle_from_the_leaving_atom": 93}, {"atoms": "Si3–O16", "group": "OH₂", "length_ang": 1.871, "bond_order": 0.42, "charge": -0.71, "hydrogen_bonds_accepted": 0, "angle_from_the_leaving_atom": 176}]}, {"point": "saddle 8", "what": "Between the two ends of its descents, H37 moves from O15 to O14 and H40 moves from O16 to O15.", "unstable_mode_per_cm": "546i", "that_mode_mostly_changes": ["O16–H40", "O15–H40"], "free_energy_at_25_C_kJ_per_mol": {"ωB97M-V": 29.5, "PBE0-D3(BJ)": 18.1, "r²SCAN-D4": 14.9, "LC-ωPBE-D3(BJ)": 17.9, "ωB97M-V in C-PCM": 50.7}, "energy_without_thermal_terms_by_ωB97M-V_kJ_per_mol": -50.8, "centre": "Si3", "centre's_charge": 1.7, "centre's_neighbours": [{"atoms": "Si3–N8", "group": "NH₃, which leaves", "length_ang": 1.994, "bond_order": 0.44, "charge": -0.77, "hydrogen_bonds_accepted": 0}, {"atoms": "Si3–N2", "group": "NH(Si)", "length_ang": 1.759, "bond_order": 0.74, "charge": -1.14, "hydrogen_bonds_accepted": 1, "angle_from_the_leaving_atom": 89}, {"atoms": "Si3–N4", "group": "NH(Si)", "length_ang": 1.76, "bond_order": 0.73, "charge": -1.14, "hydrogen_bonds_accepted": 1, "angle_from_the_leaving_atom": 89}, {"atoms": "Si3–N6", "group": "NH(Si)", "length_ang": 1.735, "bond_order": 0.76, "charge": -1.18, "hydrogen_bonds_accepted": 0, "angle_from_the_leaving_atom": 93}, {"atoms": "Si3–O16", "group": "OH", "length_ang": 1.853, "bond_order": 0.44, "charge": -0.76, "hydrogen_bonds_accepted": 1, "angle_from_the_leaving_atom": 175}], "other_changing_bonds": [{"atoms": "O14–H37", "length_ang": 1.502, "bond_order": 0.2}, {"atoms": "O15–H37", "length_ang": 1.033, "bond_order": 0.64}, {"atoms": "O15–H40", "length_ang": 1.198, "bond_order": 0.43}, {"atoms": "O16–H40", "length_ang": 1.214, "bond_order": 0.41}], "other_imaginary_modes_counted_as_real_per_cm": ["18i"]}, {"point": "intermediate 7", "what": "an adduct", "molecules": "Si₄H₁₆N₄O + H₃PO₄ + 3 H₂O", "free_energy_at_25_C_kJ_per_mol": {"ωB97M-V": 11.0, "PBE0-D3(BJ)": 2.3, "r²SCAN-D4": 0.5, "LC-ωPBE-D3(BJ)": 3.1, "ωB97M-V in C-PCM": 23.4}, "energy_without_thermal_terms_by_ωB97M-V_kJ_per_mol": -74.0, "centre": "Si3", "centre's_charge": 1.7, "centre's_neighbours": [{"atoms": "Si3–N8", "group": "NH₃, which leaves", "length_ang": 2.036, "bond_order": 0.42, "charge": -0.77, "hydrogen_bonds_accepted": 0}, {"atoms": "Si3–N2", "group": "NH(Si)", "length_ang": 1.777, "bond_order": 0.69, "charge": -1.13, "hydrogen_bonds_accepted": 1, "angle_from_the_leaving_atom": 88}, {"atoms": "Si3–N4", "group": "NH(Si)", "length_ang": 1.778, "bond_order": 0.69, "charge": -1.13, "hydrogen_bonds_accepted": 1, "angle_from_the_leaving_atom": 87}, {"atoms": "Si3–N6", "group": "NH(Si)", "length_ang": 1.74, "bond_order": 0.77, "charge": -1.17, "hydrogen_bonds_accepted": 0, "angle_from_the_leaving_atom": 88}, {"atoms": "Si3–O16", "group": "OH", "length_ang": 1.761, "bond_order": 0.54, "charge": -0.86, "hydrogen_bonds_accepted": 1, "angle_from_the_leaving_atom": 176}]}, {"point": "saddle 9", "what": "Between the two ends of its descents, H36 moves from O13 to N4.", "unstable_mode_per_cm": "868i", "that_mode_mostly_changes": ["N4–H36", "O13–H36"], "free_energy_at_25_C_kJ_per_mol": {"ωB97M-V": 13.7, "PBE0-D3(BJ)": 1.8, "r²SCAN-D4": -1.2, "LC-ωPBE-D3(BJ)": 3.0, "ωB97M-V in C-PCM": 27.9}, "energy_without_thermal_terms_by_ωB97M-V_kJ_per_mol": -65.6, "centre": "Si3", "centre's_charge": 1.71, "centre's_neighbours": [{"atoms": "Si3–N8", "group": "NH₃, which leaves", "length_ang": 2.028, "bond_order": 0.42, "charge": -0.77, "hydrogen_bonds_accepted": 0}, {"atoms": "Si3–N2", "group": "NH(Si)", "length_ang": 1.766, "bond_order": 0.72, "charge": -1.14, "hydrogen_bonds_accepted": 1, "angle_from_the_leaving_atom": 88}, {"atoms": "Si3–N4", "group": "NH(Si)", "length_ang": 1.811, "bond_order": 0.63, "charge": -1.07, "hydrogen_bonds_accepted": 1, "angle_from_the_leaving_atom": 87}, {"atoms": "Si3–N6", "group": "NH(Si)", "length_ang": 1.735, "bond_order": 0.79, "charge": -1.17, "hydrogen_bonds_accepted": 0, "angle_from_the_leaving_atom": 88}, {"atoms": "Si3–O16", "group": "OH", "length_ang": 1.755, "bond_order": 0.55, "charge": -0.86, "hydrogen_bonds_accepted": 1, "angle_from_the_leaving_atom": 175}], "other_changing_bonds": [{"atoms": "N4–H36", "length_ang": 1.353, "bond_order": 0.36}, {"atoms": "O13–H36", "length_ang": 1.168, "bond_order": 0.47}]}, "intermediate 5", "saddle 6", "the products' complex"], "barrier_at_25_C_kJ_per_mol": {"ωB97M-V": 34.3, "PBE0-D3(BJ)": 45.2, "r²SCAN-D4": 40.6, "LC-ωPBE-D3(BJ)": 36.2, "ωB97M-V in C-PCM": 51.4}}, "other_minima": [{"point": "intermediate 8", "what": "an adduct", "molecules": "Si₄H₁₉PN₄O₅ + 3 H₂O", "free_energy_at_25_C_kJ_per_mol": {"ωB97M-V": -42.7, "PBE0-D3(BJ)": -39.2, "r²SCAN-D4": -42.5, "LC-ωPBE-D3(BJ)": -53.4, "ωB97M-V in C-PCM": -24.7}, "energy_without_thermal_terms_by_ωB97M-V_kJ_per_mol": -145.7, "centre": "Si3", "centre's_charge": 1.71, "centre's_neighbours": [{"atoms": "Si3–N8", "group": "NH₃, which leaves", "length_ang": 1.976, "bond_order": 0.46, "charge": -0.75, "hydrogen_bonds_accepted": 0}, {"atoms": "Si3–N2", "group": "NH₂(Si)", "length_ang": 1.999, "bond_order": 0.43, "charge": -0.92, "hydrogen_bonds_accepted": 0, "angle_from_the_leaving_atom": 86}, {"atoms": "Si3–N4", "group": "NH₂(Si)", "length_ang": 1.984, "bond_order": 0.44, "charge": -0.92, "hydrogen_bonds_accepted": 0, "angle_from_the_leaving_atom": 88}, {"atoms": "Si3–N6", "group": "NH(Si)", "length_ang": 1.787, "bond_order": 0.66, "charge": -1.17, "hydrogen_bonds_accepted": 0, "angle_from_the_leaving_atom": 178}, {"atoms": "Si3–O10", "group": "O(P)", "length_ang": 1.754, "bond_order": 0.54, "charge": -0.98, "hydrogen_bonds_accepted": 0, "angle_from_the_leaving_atom": 89}, {"atoms": "Si3–O17", "group": "OH", "length_ang": 1.729, "bond_order": 0.6, "charge": -0.92, "hydrogen_bonds_accepted": 0, "angle_from_the_leaving_atom": 85}]}], "ways_into_side_wells": [{"from": "intermediate 4", "to": "intermediate 8", "point": "saddle 10", "what": "Between the two ends of its descents, H32 moves from O12 to O9 and H33 moves from O9 to N2.", "unstable_mode_per_cm": "1095i", "that_mode_mostly_changes": ["N2–H33", "O9–H33"], "free_energy_at_25_C_kJ_per_mol": {"ωB97M-V": 10.3, "PBE0-D3(BJ)": 5.0, "r²SCAN-D4": -3.5, "LC-ωPBE-D3(BJ)": -3.7, "ωB97M-V in C-PCM": 21.5}, "energy_without_thermal_terms_by_ωB97M-V_kJ_per_mol": -80.0, "centre": "Si3", "centre's_charge": 1.7, "centre's_neighbours": [{"atoms": "Si3–N8", "group": "NH₃, which leaves", "length_ang": 1.98, "bond_order": 0.46, "charge": -0.75, "hydrogen_bonds_accepted": 0}, {"atoms": "Si3–N2", "group": "NH(Si)", "length_ang": 1.898, "bond_order": 0.54, "charge": -1.05, "hydrogen_bonds_accepted": 1, "angle_from_the_leaving_atom": 88}, {"atoms": "Si3–N4", "group": "NH₂(Si)", "length_ang": 2.032, "bond_order": 0.41, "charge": -0.92, "hydrogen_bonds_accepted": 0, "angle_from_the_leaving_atom": 85}, {"atoms": "Si3–N6", "group": "NH(Si)", "length_ang": 1.795, "bond_order": 0.65, "charge": -1.17, "hydrogen_bonds_accepted": 0, "angle_from_the_leaving_atom": 175}, {"atoms": "Si3–O10", "group": "O(P)", "length_ang": 1.794, "bond_order": 0.49, "charge": -0.97, "hydrogen_bonds_accepted": 0, "angle_from_the_leaving_atom": 90}, {"atoms": "Si3–O17", "group": "OH", "length_ang": 1.736, "bond_order": 0.6, "charge": -0.93, "hydrogen_bonds_accepted": 0, "angle_from_the_leaving_atom": 85}], "other_changing_bonds": [{"atoms": "N2–H33", "length_ang": 1.315, "bond_order": 0.41}, {"atoms": "O9–H32", "length_ang": 1.449, "bond_order": 0.24}, {"atoms": "O9–H33", "length_ang": 1.209, "bond_order": 0.44}, {"atoms": "O12–H32", "length_ang": 1.058, "bond_order": 0.6}]}], "net_reaction": {"about": "That bond's reaction with the neutral reagent, between separate molecules in the continuum with no explicit water, each at 1 mol/L but for water, which is pure. Against eight measured equilibria, ωB97M-V's net reactions are 28 kJ/mol (109%) too favourable for the four in which HF replaces a borate's OH, and 6 (47%) off on average for the rest.", "smiles": "N[Si](N[SiH3])(N[SiH3])N[SiH3] + O >> N + O[Si](N[SiH3])(N[SiH3])N[SiH3]", "free_energy_at_25_C_kJ_per_mol": {"ωB97M-V": -50.5, "PBE0-D3(BJ)": -47.7, "r²SCAN-D4": -52.7, "LC-ωPBE-D3(BJ)": -47.5, "CCSD(T)": -50.1, "ωB97M-V in C-PCM": -55.2}, "energy_without_thermal_terms_by_ωB97M-V_kJ_per_mol": -41.2}, "other_saddles_or_held_points": {"about": "These are the structures' own B3LYP-D4 energies, with no thermal terms, above the reactants' complex. None is on the paths above.", "list": [{"between": ["intermediate 5", "an adduct"], "is_a_saddle": true, "energy_kJ_per_mol": 28.8, "changing_bonds_ang": ["N–H 1.27", "O–H 1.25"]}, {"between": ["the products' complex", "intermediate 7"], "is_a_saddle": true, "energy_kJ_per_mol": 32.6, "changing_bonds_ang": ["Si–N 2.56"]}, {"between": ["intermediate 8", "an adduct"], "is_a_saddle": true, "energy_kJ_per_mol": 33.6, "changing_bonds_ang": ["O–H 1.54", "O–H 1.29", "O–H 1.14", "O–H 1.03"]}, {"between": ["an adduct", "an adduct"], "is_a_saddle": false, "energy_kJ_per_mol": 41.2, "changing_bonds_ang": ["Si–O 3.37"]}]}, "starts_in_the_search": 9502, "doubts": ["Some of these results are doubtful; see the notes after them."], "series": ["Si–NH₂, with NH₂ or NHSiH₃ on the centre, in which what changes is the number of NHSiH₃ groups on the centre", "Si(NHSiH₃)₃–NH₂ with each etchant"], "structures_ang": {"the separate cluster": ["N -1.683 1.967 0.838", "Si -0.598 0.756 0.290", "N 0.693 1.296 -0.725", "Si 1.184 0.576 -2.216", "N 0.126 0.011 1.661", "Si 1.791 -0.418 1.836", "N -1.451 -0.433 -0.621", "Si -1.485 -2.130 -0.303", "H -1.323 2.717 1.427", "H -2.371 2.342 0.186", "H 1.184 2.150 -0.459", "H 2.419 1.266 -2.667", "H 1.474 -0.873 -2.068", "H 0.166 0.707 -3.294", "H -0.473 -0.176 2.466", "H 2.691 0.764 1.925", "H 2.274 -1.250 0.705", "H 1.926 -1.196 3.094", "H -2.026 -0.116 -1.403", "H -2.265 -2.776 -1.390", "H -2.129 -2.464 0.996", "H -0.123 -2.722 -0.276"], "the reactants' complex": ["Si 0.508 -3.609 0.981", "N 0.554 -2.792 -0.554", "Si -0.407 -1.463 -1.000", "N -1.213 -0.824 0.342", "Si -2.918 -0.701 0.610", "N -1.438 -1.845 -2.296", "Si -1.864 -3.439 -2.842", "N 0.715 -0.145 -1.580", "O 1.060 4.220 1.627", "O 2.492 2.162 2.537", "P 1.971 0.810 1.866", "O 2.395 0.743 0.421", "O 2.858 -0.289 2.629", "O 0.508 0.616 2.160", "O -0.497 2.438 -1.574", "O 2.012 3.209 -0.848", "O -1.101 2.650 1.182", "H -0.862 -4.082 1.302", "H 0.958 -2.737 2.093", "H 1.418 -4.775 0.879", "H 1.212 -3.170 -1.237", "H -0.618 -0.351 1.043", "H -3.587 -1.995 0.325", "H -3.567 0.330 -0.242", "H -3.129 -0.339 2.032", "H -1.893 -1.074 -2.789", "H -2.974 -3.293 -3.812", "H -0.727 -4.125 -3.508", "H -2.301 -4.291 -1.709", "H 0.196 0.728 -1.813", "H 1.265 -0.411 -2.405", "H 0.919 5.024 2.149", "H 0.171 3.790 1.509", "H 1.975 2.974 2.257", "H 1.395 0.139 -0.825", "H 2.604 -0.429 3.557", "H -0.903 2.968 -2.277", "H 0.401 2.832 -1.416", "H 1.796 3.764 -0.071", "H 2.237 2.338 -0.447", "H -0.594 1.883 1.537", "H -1.026 2.562 0.207"], "saddle 1": ["Si -2.155 1.878 0.721", "N -0.630 1.656 -0.068", "Si 0.859 1.169 0.575", "N 1.121 1.427 2.234", "Si 1.070 0.340 3.588", "N 1.562 -0.229 -0.117", "Si 3.198 -0.800 0.048", "N 1.988 2.493 -0.149", "O -1.501 1.218 -2.929", "O -0.819 -0.696 1.715", "P -1.097 -2.055 1.155", "O -1.223 -3.139 2.342", "O -2.568 -2.125 0.523", "O -0.090 -2.613 0.182", "O -0.413 -2.468 -2.514", "O -2.665 -1.121 -1.982", "O 0.985 -0.072 -3.016", "H -1.947 2.075 2.172", "H -2.784 3.109 0.165", "H -3.123 0.779 0.499", "H -0.689 1.704 -1.090", "H 1.274 2.401 2.502", "H -0.245 0.238 4.264", "H 2.007 0.920 4.592", "H 1.569 -1.001 3.224", "H 0.911 -1.033 -0.129", "H 3.569 -1.586 -1.154", "H 4.090 0.379 0.163", "H 3.384 -1.661 1.242", "H 1.942 2.516 -1.176", "H 2.979 2.377 0.097", "H 0.153 0.454 -3.041", "H -1.890 1.518 -3.764", "H 1.717 3.432 0.170", "H -1.676 -2.799 3.132", "H -2.648 -1.695 -0.375", "H -0.252 -2.570 -1.542", "H -1.895 -1.676 -2.296", "H -2.037 0.439 -2.648", "H -3.441 -1.447 -2.463", "H 0.147 -1.700 -2.774", "H 1.266 -0.036 -2.077"], "intermediate 1": ["Si -2.228 1.430 -1.417", "N -0.540 1.770 -1.291", "Si 0.590 1.092 -0.165", "N 0.644 1.567 1.500", "Si -0.280 0.959 2.828", "N 1.831 -0.015 -0.756", "Si 3.364 -0.311 0.004", "N 1.842 2.635 -0.602", "O -0.409 -1.208 -3.549", "O -0.614 -0.216 0.225", "P -0.881 -1.734 0.102", "O -0.015 -2.494 1.175", "O -2.339 -2.039 0.211", "O -0.204 -2.257 -1.218", "O -3.446 -1.647 2.660", "O 1.829 0.372 -3.573", "O -1.218 -3.025 3.422", "H -2.950 1.493 -0.122", "H -2.799 2.475 -2.309", "H -2.533 0.114 -2.034", "H -0.251 2.582 -1.832", "H 1.211 2.376 1.742", "H -1.750 1.037 2.626", "H 0.059 1.816 3.996", "H 0.048 -0.440 3.187", "H 1.425 -0.911 -1.041", "H 4.172 -1.190 -0.876", "H 4.076 0.975 0.202", "H 3.250 -0.972 1.332", "H 1.405 3.542 -0.414", "H 2.104 2.634 -1.593", "H -1.452 -3.963 3.488", "H -0.378 -1.793 -2.114", "H 2.721 2.626 -0.077", "H -0.480 -2.708 2.054", "H 0.357 -0.582 -3.626", "H -3.116 -1.716 1.728", "H -3.358 -0.708 2.885", "H -1.204 -0.667 -3.672", "H 1.950 0.350 -2.590", "H -2.078 -2.549 3.282", "H 1.645 1.301 -3.780"], "saddle 2": ["Si -2.454 1.537 -1.091", "N -0.736 1.420 -1.558", "Si 0.462 0.933 -0.290", "N 0.484 1.647 1.275", "Si -0.237 1.006 2.715", "N 1.722 -0.172 -0.823", "Si 3.242 -0.383 -0.005", "N 1.622 2.465 -0.950", "O -0.601 -0.446 -3.256", "O -0.681 -0.306 0.258", "P -0.964 -1.841 0.018", "O 0.055 -2.623 0.970", "O -2.384 -2.133 0.419", "O -0.556 -2.213 -1.394", "O -3.135 -1.738 2.953", "O 2.017 -0.038 -3.676", "O -0.767 -2.994 3.479", "H -2.610 1.960 0.315", "H -3.041 2.565 -1.984", "H -3.121 0.243 -1.329", "H -0.472 2.259 -2.084", "H 0.991 2.518 1.413", "H -1.720 0.963 2.682", "H 0.157 1.932 3.811", "H 0.260 -0.344 3.062", "H 1.325 -1.087 -1.064", "H 4.091 -1.297 -0.808", "H 3.909 0.937 0.116", "H 3.106 -0.953 1.361", "H 1.175 3.382 -0.842", "H 1.855 2.364 -1.943", "H -0.960 -3.932 3.633", "H -0.602 -1.235 -2.606", "H 2.519 2.528 -0.457", "H -0.249 -2.748 1.918", "H 0.335 -0.367 -3.597", "H -2.906 -1.823 1.987", "H -3.068 -0.790 3.143", "H -0.683 0.464 -2.497", "H 2.192 0.856 -4.010", "H -1.654 -2.553 3.426", "H 2.082 0.037 -2.691"], "intermediate 2": ["Si -2.500 1.180 -1.156", "N -0.837 1.670 -1.117", "Si 0.450 1.064 -0.153", "N 0.895 1.530 1.441", "Si 0.333 0.835 2.929", "N 1.689 -0.043 -0.997", "Si 3.199 -0.444 -0.081", "N 1.591 2.601 -0.855", "O -0.409 -1.214 -3.649", "O -0.472 -0.304 0.442", "P -0.728 -1.838 0.148", "O 0.056 -2.623 1.297", "O -2.200 -2.122 0.244", "O -0.024 -2.197 -1.144", "O -3.332 -1.293 2.539", "O 1.654 0.605 -3.767", "O -1.246 -2.697 3.621", "H -3.099 1.065 0.195", "H -3.223 2.242 -1.904", "H -2.713 -0.101 -1.872", "H -0.662 2.502 -1.677", "H 1.446 2.377 1.568", "H -1.146 0.817 3.050", "H 0.868 1.706 4.009", "H 0.840 -0.536 3.158", "H 1.184 -0.946 -1.188", "H 3.998 -1.324 -0.957", "H 3.902 0.824 0.192", "H 2.786 -1.132 1.153", "H 1.187 3.502 -0.577", "H 1.655 2.621 -1.878", "H -1.557 -3.590 3.835", "H -0.350 -1.574 -2.727", "H 2.556 2.610 -0.508", "H -0.420 -2.663 2.179", "H 0.866 0.006 -3.803", "H -2.973 -1.542 1.645", "H -3.117 -0.352 2.637", "H -1.296 -0.827 -3.706", "H 1.307 1.489 -3.961", "H -2.059 -2.196 3.356", "H 1.900 0.312 -1.958"], "saddle 3": ["Si 1.188 -2.662 -0.642", "N 1.011 -0.931 -0.173", "Si -0.606 -0.490 0.832", "N 0.178 -0.914 2.331", "Si 1.735 -0.776 3.060", "N -1.599 -1.828 0.371", "Si -2.764 -1.896 -0.900", "N -1.946 0.555 1.851", "O 0.824 -0.912 -4.041", "O -1.000 0.641 -0.383", "P -0.600 1.559 -1.596", "O 0.719 1.075 -2.162", "O -0.711 3.001 -1.217", "O -1.761 1.289 -2.675", "O 2.901 2.162 -0.978", "O 1.394 1.684 1.364", "O -0.864 3.338 1.453", "H 0.241 -2.952 -1.729", "H 0.970 -3.502 0.550", "H 2.581 -2.816 -1.123", "H 1.044 -0.336 -1.025", "H -0.516 -1.163 3.041", "H 1.935 -1.965 3.935", "H 1.917 0.417 3.925", "H 2.801 -0.789 2.029", "H -1.610 -2.615 1.018", "H -3.855 -0.897 -0.738", "H -3.362 -3.254 -0.898", "H -2.143 -1.648 -2.227", "H 2.163 1.752 -1.495", "H -2.818 0.640 1.321", "H 0.898 -0.472 -4.900", "H 1.839 -0.633 0.356", "H -2.188 0.169 2.767", "H 3.623 1.516 -1.015", "H -1.712 0.413 -3.095", "H 0.782 -0.175 -3.386", "H -0.828 4.271 1.711", "H 1.923 1.928 0.576", "H 0.698 2.368 1.444", "H -1.612 1.519 2.000", "H -0.873 3.326 0.460"], "intermediate 3": ["Si 0.510 -2.945 -0.800", "N 0.823 -1.208 -0.470", "Si -0.485 -0.324 0.710", "N 0.270 -1.004 2.181", "Si 1.401 -0.320 3.267", "N -1.718 -1.604 0.535", "Si -3.091 -1.593 -0.493", "N -1.661 0.848 1.775", "O 3.169 1.165 -0.089", "O -1.188 0.492 -0.723", "P -0.827 1.149 -2.092", "O 0.340 0.415 -2.720", "O -0.702 2.645 -1.990", "O -2.147 0.910 -2.994", "O 2.807 1.420 -2.739", "O 0.762 1.105 0.848", "O -0.050 3.531 0.400", "H -0.597 -3.074 -1.762", "H 0.299 -3.685 0.455", "H 1.753 -3.450 -1.441", "H 0.849 -0.698 -1.379", "H -0.034 -1.941 2.437", "H 1.579 -1.275 4.397", "H 0.962 0.980 3.850", "H 2.753 -0.078 2.688", "H -1.781 -2.276 1.298", "H -3.990 -0.417 -0.323", "H -3.895 -2.808 -0.179", "H -2.754 -1.664 -1.940", "H 1.881 1.054 -2.789", "H -2.354 1.335 1.200", "H 3.117 1.221 -1.082", "H 1.762 -1.111 -0.070", "H -2.175 0.273 2.447", "H 3.344 0.840 -3.300", "H -2.366 -0.030 -3.112", "H 3.681 0.365 0.104", "H -0.845 3.769 0.901", "H 1.700 1.069 0.461", "H 0.439 2.057 0.732", "H -1.171 1.563 2.321", "H -0.368 3.296 -0.520"], "saddle 4": ["Si 0.536 -2.922 -0.766", "N 0.847 -1.184 -0.461", "Si -0.445 -0.288 0.763", "N 0.268 -1.039 2.227", "Si 1.425 -0.358 3.284", "N -1.668 -1.593 0.528", "Si -3.027 -1.575 -0.515", "N -1.705 0.816 1.814", "O 3.214 1.149 -0.065", "O -1.227 0.501 -0.725", "P -0.868 1.163 -2.071", "O 0.264 0.445 -2.760", "O -0.673 2.674 -1.913", "O -2.200 1.075 -2.969", "O 2.786 1.354 -2.742", "O 0.664 1.094 0.903", "O 0.002 3.397 0.285", "H -0.558 -3.077 -1.740", "H 0.327 -3.659 0.492", "H 1.784 -3.437 -1.394", "H 0.848 -0.681 -1.369", "H -0.064 -1.963 2.496", "H 1.649 -1.323 4.400", "H 1.006 0.930 3.908", "H 2.759 -0.103 2.670", "H -1.746 -2.267 1.287", "H -3.956 -0.424 -0.335", "H -3.820 -2.807 -0.229", "H -2.688 -1.623 -1.964", "H 1.851 1.021 -2.795", "H -2.382 1.308 1.225", "H 3.132 1.186 -1.053", "H 1.794 -1.068 -0.085", "H -2.237 0.222 2.453", "H 3.304 0.751 -3.296", "H -2.446 0.165 -3.205", "H 3.741 0.357 0.119", "H -0.758 3.700 0.808", "H 1.579 1.021 0.541", "H 0.283 2.434 0.645", "H -1.233 1.521 2.385", "H -0.362 3.109 -0.780"], "intermediate 4": ["Si 0.423 -3.140 -0.623", "N 0.821 -1.411 -0.372", "Si -0.468 -0.363 0.734", "N 0.125 -1.055 2.271", "Si 1.328 -0.374 3.276", "N -1.759 -1.601 0.499", "Si -3.062 -1.561 -0.612", "N -1.736 0.871 1.649", "O 3.261 1.025 -0.063", "O -1.151 0.362 -0.865", "P -0.728 1.132 -2.114", "O 0.569 0.439 -2.687", "O -0.583 2.609 -1.989", "O -1.864 0.845 -3.201", "O 2.755 1.751 -2.579", "O 0.756 0.883 0.784", "O -0.034 3.553 0.485", "H -0.633 -3.271 -1.641", "H 0.104 -3.795 0.657", "H 1.662 -3.761 -1.162", "H 0.930 -0.941 -1.283", "H -0.296 -1.915 2.614", "H 1.425 -1.223 4.500", "H 1.033 1.010 3.743", "H 2.697 -0.335 2.688", "H -1.907 -2.235 1.281", "H -3.936 -0.356 -0.529", "H -3.933 -2.736 -0.317", "H -2.660 -1.690 -2.041", "H 1.438 0.991 -2.683", "H -2.304 1.417 0.996", "H 3.045 1.523 -1.650", "H 1.738 -1.325 0.078", "H -2.382 0.332 2.229", "H 3.431 1.378 -3.165", "H -2.163 -0.083 -3.231", "H 3.706 1.668 0.508", "H -0.863 3.776 0.932", "H 2.326 0.955 0.292", "H 0.453 1.815 0.757", "H -1.268 1.538 2.269", "H -0.297 3.298 -0.435"], "saddle 5": ["Si 0.460 -2.994 -0.897", "N 0.778 -1.267 -0.523", "Si -0.429 -0.403 0.782", "N 0.163 -1.096 2.256", "Si 1.301 -0.370 3.326", "N -1.702 -1.531 0.293", "Si -2.695 -2.537 1.272", "N -1.796 0.826 1.517", "O 3.128 1.283 -0.196", "O -1.540 0.656 -1.389", "P -0.797 1.389 -2.467", "O 0.492 0.513 -2.833", "O -0.414 2.823 -2.248", "O -1.676 1.384 -3.824", "O 2.787 1.737 -2.832", "O 0.581 0.942 0.609", "O -0.207 3.521 0.331", "H -0.630 -3.098 -1.883", "H 0.212 -3.751 0.342", "H 1.711 -3.503 -1.517", "H 0.726 -0.706 -1.394", "H -0.062 -2.070 2.456", "H 1.407 -1.233 4.531", "H 0.865 0.985 3.750", "H 2.667 -0.228 2.751", "H -2.116 -1.277 -0.604", "H -3.578 -3.337 0.387", "H -3.562 -1.783 2.227", "H -1.865 -3.453 2.096", "H 1.368 1.017 -2.908", "H -2.264 1.291 0.733", "H 3.002 1.606 -1.869", "H 1.741 -1.136 -0.196", "H -2.520 0.335 2.048", "H 3.470 1.251 -3.319", "H -2.065 0.518 -4.033", "H 3.478 2.017 0.329", "H -1.083 3.766 0.663", "H 2.198 1.150 0.128", "H 0.221 1.861 0.618", "H -1.422 1.558 2.129", "H -0.334 3.345 -0.640"], "intermediate 5": ["Si 0.511 2.661 -1.045", "N 1.252 1.289 -0.141", "Si 0.121 0.440 1.283", "N 0.274 1.830 2.292", "Si -0.395 2.318 3.816", "N -1.147 0.251 0.111", "Si -2.811 0.692 0.101", "N -0.958 -0.511 2.667", "O -1.133 -0.301 -3.676", "O 0.922 -0.807 -2.024", "P 1.411 -2.214 -1.749", "O 0.915 -3.231 -2.860", "O 2.899 -2.368 -1.603", "O 0.659 -2.772 -0.439", "O -1.617 -2.959 -3.539", "O 1.178 -0.842 1.409", "O 3.687 -0.779 0.457", "H -0.381 3.415 -0.144", "H -0.230 2.101 -2.189", "H 1.615 3.529 -1.513", "H 1.391 0.523 -0.835", "H 0.918 2.540 1.945", "H 0.098 1.485 4.946", "H -1.876 2.207 3.816", "H 0.001 3.727 4.044", "H -0.801 -0.128 -0.777", "H -3.156 1.201 1.452", "H -3.100 1.757 -0.896", "H -3.695 -0.460 -0.220", "H -0.063 -3.162 -3.097", "H -0.437 -0.687 3.533", "H -1.692 0.379 -3.272", "H 2.189 1.524 0.208", "H -1.852 -0.087 2.934", "H -1.628 -1.968 -3.590", "H 0.775 -2.158 0.332", "H -0.370 -0.421 -3.051", "H 4.305 -1.260 1.029", "H -2.220 -3.186 -2.814", "H 2.123 -0.745 1.110", "H -1.191 -1.437 2.295", "H 3.509 -1.387 -0.309"], "saddle 6": ["Si -1.493 1.821 2.148", "N -0.434 1.064 1.011", "Si -0.509 0.788 -0.664", "N -0.389 2.146 -1.701", "Si -0.435 2.167 -3.432", "N 1.218 0.067 -0.897", "Si 2.593 1.242 -0.925", "N -2.969 1.687 -0.434", "O 1.846 -0.219 2.574", "O -0.921 -2.651 1.647", "P 0.190 -3.002 0.573", "O -0.435 -2.888 -0.793", "O 0.503 -4.569 0.760", "O 1.442 -2.198 0.819", "O 1.165 -2.033 -2.883", "O -1.384 -0.428 -1.319", "O -0.246 -1.401 3.844", "H -0.736 1.886 3.424", "H -1.862 3.206 1.764", "H -2.746 1.066 2.402", "H 0.421 0.727 1.466", "H -0.572 3.044 -1.251", "H 0.271 3.375 -3.926", "H 0.242 0.945 -3.927", "H -1.816 2.186 -3.985", "H 1.226 -0.488 -1.781", "H 2.319 2.300 0.064", "H 3.807 0.479 -0.564", "H 2.693 1.772 -2.297", "H -3.175 1.481 -1.413", "H -3.162 2.682 -0.304", "H 2.754 -0.166 2.905", "H 0.044 -1.996 4.552", "H -0.619 -2.206 2.505", "H 1.390 -0.679 -0.184", "H -3.666 1.177 0.114", "H 0.591 -2.464 -2.207", "H 0.581 -1.875 -3.640", "H 1.820 -0.993 1.955", "H -1.084 -1.360 -1.148", "H 0.969 -4.783 1.586", "H 0.567 -0.910 3.563"], "the products' complex": ["Si 0.189 3.586 2.482", "N -0.188 1.897 2.523", "Si 0.094 0.696 1.332", "N 1.150 -0.571 1.801", "Si 2.831 -0.459 2.187", "N -1.388 -0.060 0.840", "Si -2.954 0.658 1.102", "N 1.358 -2.495 -0.980", "O -0.938 -3.023 0.685", "O -1.453 -0.506 -1.956", "P -0.253 -0.011 -2.898", "O 0.998 0.101 -2.045", "O -0.687 1.428 -3.426", "O -0.200 -0.923 -4.085", "O -0.865 3.199 -1.467", "O 0.684 -3.447 -3.584", "O 0.749 1.595 0.110", "H -0.224 4.165 3.785", "H -0.533 4.292 1.395", "H 1.640 3.842 2.287", "H -0.555 1.562 3.415", "H 0.732 -1.499 1.878", "H 3.203 0.976 2.167", "H 3.679 -1.190 1.208", "H 3.122 -1.023 3.531", "H -1.373 -1.088 0.901", "H -3.962 -0.154 0.377", "H -2.944 2.037 0.559", "H -3.347 0.721 2.534", "H 1.344 -1.479 -1.220", "H 0.578 -2.712 -0.330", "H -1.633 -3.458 0.165", "H 2.253 -2.749 -0.552", "H -1.366 -0.269 -0.991", "H -0.835 -3.578 1.474", "H -0.780 2.123 -2.704", "H -0.317 2.729 -0.795", "H -1.759 3.210 -1.091", "H 1.417 -3.638 -4.188", "H 0.372 -2.537 -3.833", "H 1.221 -3.017 -1.872", "H 0.939 1.068 -0.721"], "saddle 7": ["Si -0.542 -1.216 2.652", "N 0.214 -0.642 1.201", "Si 0.747 -1.531 -0.162", "N 0.124 -3.114 -0.307", "Si -1.488 -3.751 -0.349", "N 1.236 -0.586 -1.496", "Si 0.388 0.280 -2.736", "N 2.488 -2.029 0.408", "O -2.720 3.272 -1.724", "O 0.700 4.264 1.692", "P 0.290 3.235 0.512", "O -0.497 2.160 1.208", "O 1.679 2.661 -0.026", "O -0.344 3.982 -0.623", "O -1.499 -0.983 -1.032", "O -2.717 1.122 0.065", "O 2.742 0.804 1.583", "H -0.110 -2.614 2.889", "H -2.025 -1.172 2.591", "H -0.115 -0.370 3.795", "H -0.013 0.349 1.015", "H 0.835 -3.847 -0.354", "H -1.345 -5.207 -0.082", "H -2.353 -3.170 0.702", "H -2.168 -3.612 -1.662", "H 2.247 -0.468 -1.576", "H 1.456 0.884 -3.577", "H -0.425 -0.601 -3.611", "H -0.469 1.377 -2.240", "H 3.015 -2.564 -0.293", "H 2.457 -2.610 1.254", "H -2.537 3.002 -2.636", "H -1.837 3.540 -1.356", "H 1.188 5.042 1.376", "H 3.055 -1.204 0.649", "H 2.120 2.014 0.595", "H -1.993 -0.211 -0.632", "H -1.972 -1.217 -1.844", "H -1.938 1.500 0.546", "H -2.870 1.792 -0.639", "H 1.911 0.326 1.791", "H 3.087 1.113 2.435"], "intermediate 6": ["Si -0.713 -2.681 1.788", "N -1.330 -1.037 1.729", "Si -1.396 -0.129 0.226", "N -0.847 1.540 0.128", "Si 0.138 2.150 -1.191", "N -1.953 -0.903 -1.216", "Si -3.014 -0.395 -2.480", "N -3.222 0.508 0.703", "O 3.688 -0.057 -2.464", "O 2.650 1.359 3.781", "P 1.618 0.935 2.798", "O 0.471 0.125 3.573", "O 0.876 2.243 2.241", "O 2.060 0.097 1.608", "O 4.174 0.789 0.076", "O 0.343 -0.743 -0.093", "O 1.301 -1.286 -2.402", "H 0.739 -2.717 2.071", "H -0.970 -3.421 0.529", "H -1.432 -3.354 2.898", "H -2.150 -0.941 2.330", "H -1.561 2.229 0.376", "H 1.567 1.848 -0.969", "H -0.060 3.619 -1.223", "H -0.263 1.574 -2.499", "H -1.396 -1.718 -1.479", "H -4.246 -1.225 -2.568", "H -2.332 -0.465 -3.797", "H -3.424 1.007 -2.211", "H -3.882 -0.273 0.789", "H -3.241 1.001 1.603", "H 4.407 -0.652 -2.725", "H 3.904 0.225 -1.536", "H -3.625 1.159 0.021", "H -0.207 -0.261 2.949", "H 0.223 2.021 1.518", "H 3.417 0.543 0.669", "H 4.955 0.389 0.484", "H 0.720 -0.954 -1.020", "H 1.076 -0.431 0.546", "H 0.752 -0.884 -3.094", "H 2.188 -0.835 -2.470"], "saddle 8": ["Si 0.561 -3.096 0.130", "N -0.129 -1.522 0.480", "Si -0.790 -0.486 -0.778", "N -0.392 1.225 -0.882", "Si 0.343 1.972 -2.286", "N -1.866 -1.161 -1.960", "Si -3.317 -0.556 -2.670", "N -2.289 -0.020 0.452", "O -1.114 1.197 2.935", "O 2.953 1.646 3.000", "P 2.426 1.096 1.715", "O 1.926 -0.398 1.990", "O 1.081 1.903 1.354", "O 3.343 1.114 0.513", "O 3.049 -0.566 -1.363", "O 0.701 -0.912 -1.793", "O 1.009 1.277 4.994", "H 2.017 -3.016 -0.127", "H -0.088 -3.752 -1.032", "H 0.339 -3.930 1.337", "H -0.688 -1.563 1.334", "H -1.105 1.844 -0.492", "H 1.817 1.858 -2.260", "H -0.028 3.408 -2.236", "H -0.154 1.393 -3.559", "H -1.472 -1.953 -2.471", "H -4.507 -1.398 -2.369", "H -3.192 -0.478 -4.148", "H -3.569 0.803 -2.128", "H -2.845 -0.849 0.687", "H -1.951 0.376 1.348", "H -0.363 1.539 2.402", "H -1.654 1.977 3.133", "H -2.947 0.667 0.071", "H 1.227 -0.746 1.363", "H 0.649 1.640 0.485", "H 3.171 0.112 -0.592", "H 3.445 -1.401 -1.064", "H 0.575 -1.116 -2.732", "H 1.880 -0.744 -1.558", "H 1.733 1.422 4.343", "H 0.214 1.194 4.434"], "intermediate 7": ["Si 0.299 -2.755 0.666", "N -0.310 -1.109 0.747", "Si -0.836 -0.287 -0.738", "N -0.322 1.396 -0.992", "Si 0.618 1.877 -2.393", "N -1.996 -1.007 -1.817", "Si -1.832 -2.142 -3.109", "N -2.398 0.459 0.333", "O -1.407 2.060 2.624", "O 2.736 2.168 2.998", "P 2.224 1.485 1.792", "O 1.693 0.033 2.099", "O 1.007 2.286 1.172", "O 3.319 1.349 0.679", "O 3.160 -0.622 -0.926", "O 0.582 -0.941 -1.551", "O -0.353 0.007 4.232", "H -0.369 -3.568 -0.377", "H 0.017 -3.366 1.991", "H 1.761 -2.791 0.443", "H -0.943 -1.008 1.542", "H -1.054 2.088 -0.814", "H 2.065 1.664 -2.175", "H 0.373 3.328 -2.586", "H 0.212 1.161 -3.628", "H -2.972 -0.771 -1.647", "H -3.016 -2.014 -3.996", "H -1.744 -3.560 -2.668", "H -0.604 -1.859 -3.900", "H -2.995 -0.288 0.702", "H -2.106 1.030 1.145", "H -1.808 2.870 2.971", "H -0.566 2.338 2.205", "H -3.011 1.057 -0.231", "H 0.946 -0.344 1.496", "H 0.567 1.899 0.330", "H 3.236 0.548 0.032", "H 3.437 -1.429 -0.466", "H 0.549 -1.107 -2.504", "H 2.198 -0.764 -1.150", "H -0.812 0.737 3.763", "H 0.457 -0.108 3.704"], "saddle 9": ["Si 0.326 -2.778 0.655", "N -0.326 -1.152 0.763", "Si -0.845 -0.317 -0.703", "N -0.311 1.402 -0.911", "Si 0.601 1.868 -2.363", "N -1.991 -0.967 -1.832", "Si -1.843 -2.087 -3.142", "N -2.404 0.424 0.362", "O -1.367 2.082 2.571", "O 2.670 2.223 2.981", "P 2.186 1.510 1.775", "O 1.712 0.035 2.133", "O 0.982 2.213 1.088", "O 3.348 1.353 0.721", "O 3.184 -0.623 -0.922", "O 0.585 -0.926 -1.517", "O -0.348 0.080 4.255", "H -0.300 -3.579 -0.423", "H 0.031 -3.429 1.957", "H 1.793 -2.777 0.461", "H -0.950 -1.065 1.567", "H -1.082 2.065 -0.789", "H 2.041 1.624 -2.159", "H 0.366 3.320 -2.541", "H 0.119 1.146 -3.562", "H -2.967 -0.723 -1.663", "H -2.960 -1.853 -4.090", "H -1.887 -3.513 -2.723", "H -0.553 -1.878 -3.851", "H -2.996 -0.328 0.729", "H -2.112 0.995 1.175", "H -1.731 2.927 2.875", "H -0.527 2.301 2.109", "H -3.022 1.021 -0.196", "H 0.979 -0.350 1.547", "H 0.437 1.776 0.152", "H 3.265 0.573 0.065", "H 3.460 -1.430 -0.461", "H 0.547 -1.140 -2.460", "H 2.221 -0.761 -1.131", "H -0.793 0.803 3.761", "H 0.463 -0.064 3.736"], "intermediate 8": ["Si -0.869 3.228 1.313", "N -0.838 1.447 1.082", "Si 0.663 0.672 0.014", "N 1.994 -0.116 -1.230", "Si 3.591 -0.520 -0.506", "N 1.555 0.138 1.467", "Si 1.223 -1.266 2.402", "N -0.375 1.226 -1.573", "O -3.343 0.069 0.398", "O -0.212 -0.848 0.018", "P -0.859 -1.864 -0.995", "O -2.138 -1.276 -1.548", "O 0.162 -2.293 -2.021", "O -1.190 -3.129 -0.077", "O -2.839 -2.240 1.850", "O 0.282 -0.438 -4.043", "O 1.418 2.222 -0.121", "H -2.094 3.534 2.093", "H -0.960 3.879 -0.007", "H 0.316 3.639 2.086", "H -0.743 1.001 2.002", "H 1.581 -0.974 -1.639", "H 3.480 -1.745 0.302", "H 4.122 0.641 0.230", "H 4.482 -0.794 -1.663", "H 2.114 0.837 1.954", "H 1.449 -2.540 1.678", "H -0.161 -1.316 2.956", "H 2.149 -1.247 3.570", "H -0.067 0.796 -2.461", "H -0.323 2.238 -1.713", "H -2.989 -0.395 -0.414", "H -1.760 1.103 0.752", "H -1.365 0.973 -1.498", "H -0.522 -0.469 -4.582", "H -4.234 0.376 0.173", "H -2.257 -1.992 2.585", "H -3.105 -1.381 1.440", "H 0.194 -1.193 -3.410", "H 2.147 0.515 -2.025", "H -1.820 -2.887 0.665", "H 2.143 2.390 0.494"], "saddle 10": ["Si -1.004 3.093 1.292", "N -0.836 1.359 1.058", "Si 0.634 0.698 0.056", "N 2.003 -0.064 -1.238", "Si 3.594 -0.459 -0.501", "N 1.581 0.091 1.455", "Si 1.258 -1.326 2.372", "N -0.339 1.247 -1.579", "O -2.981 0.217 0.396", "O -0.169 -0.904 -0.023", "P -0.875 -1.933 -0.929", "O -2.196 -1.263 -1.453", "O -0.044 -2.442 -2.057", "O -1.290 -3.123 0.025", "O -2.871 -2.068 1.854", "O 0.186 -0.484 -3.992", "O 1.434 2.232 -0.081", "H -2.255 3.325 2.065", "H -1.144 3.760 -0.022", "H 0.112 3.696 2.059", "H -0.764 0.922 1.983", "H 1.624 -0.909 -1.686", "H 3.509 -1.716 0.260", "H 4.109 0.686 0.269", "H 4.507 -0.682 -1.655", "H 2.110 0.792 1.972", "H 1.492 -2.587 1.626", "H -0.124 -1.399 2.927", "H 2.186 -1.322 3.539", "H -0.144 0.696 -2.431", "H -0.096 2.215 -1.805", "H -2.628 -0.617 -0.736", "H -1.979 0.827 0.686", "H -1.355 1.221 -1.461", "H -0.594 -0.492 -4.566", "H -3.720 0.830 0.275", "H -2.336 -1.882 2.642", "H -3.010 -1.182 1.424", "H 0.078 -1.269 -3.404", "H 2.154 0.599 -2.006", "H -1.894 -2.811 0.776", "H 2.075 2.430 0.613"]}, "notes_on_the_results": {"doubts": ["A side branch leads to intermediate 8, with another of the molecules bound to the centre. By a scan on the learned potential, with ωB97M-V's energy at its top, breaking the named bond from there, or one like it, is easier than returning to the path. That rival reaction may well be the main one, and the barrier leaves its branch out.", "Another path's highest level is nearly as low, and its barrier differs by over 10 kJ/mol. Which of the two is taken is uncertain."]}, "run_times": ["search by a learned potential (OrbMol-v2) plus a model of solvation (42 atoms): 1,568 s on 32 vCPUs (Intel Xeon).", "convergence of saddles, with the descents to their ends, by B3LYP-D4 in C-PCM water, in PySCF, 14 runs (42 atoms): 694 to 2,683 s each on 16 vCPUs (AMD EPYC, Intel Xeon).", "relaxation of the lowest candidates by B3LYP-D4 in C-PCM water, in PySCF, 12 runs (42 atoms): 116 to 1,624 s each on 16 vCPUs (AMD EPYC, Intel Xeon).", "vibrations by B3LYP-D4 in C-PCM water, in PySCF, 40 runs (42 atoms): 1,125 to 2,476 s each on 32 vCPUs (AMD EPYC, Intel Xeon).", "def2-TZVPD single points in PySCF, in four functionals in SMD water, and in ωB97M-V also in C-PCM and a vacuum, 22 runs (42 atoms): 802 to 1,648 s each on 16 vCPUs (AMD EPYC, Intel Xeon).", "search by a learned potential (OrbMol-v2) plus a model of solvation, 4 runs (20 to 22 atoms): 337 to 636 s each on 16 vCPUs (AMD EPYC, Intel Xeon).", "relaxation of the lowest candidates by B3LYP-D4 in C-PCM water, in PySCF, 4 runs (20 to 22 atoms): 146 to 413 s each on 8 vCPUs (AMD EPYC).", "vibrations by B3LYP-D4 in C-PCM water, in PySCF, 4 runs (20 to 22 atoms): 343 to 590 s each on 16 vCPUs (AMD EPYC, Intel Xeon).", "def2-TZVPD single points in PySCF, in four functionals in SMD water, and in ωB97M-V also in C-PCM and a vacuum, 6 runs (3 to 22 atoms): 14 to 464 s each on 4 vCPUs (AMD EPYC, Intel Xeon).", "search by a learned potential (OrbMol-v2) plus a model of solvation, 2 runs (3 to 4 atoms): 10 to 14 s each on 4 vCPUs (AMD EPYC).", "relaxation of the lowest candidates by B3LYP-D4 in C-PCM water, in PySCF, 2 runs (3 to 4 atoms): 17 to 19 s each on 4 vCPUs (AMD EPYC, Intel Xeon).", "vibrations by B3LYP-D4 in C-PCM water, in PySCF, 2 runs (3 to 4 atoms): 7 to 12 s each on 4 vCPUs (AMD EPYC)."]}